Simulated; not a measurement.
{"formula": "ZrNiGe", "space_group": "P2_1/m", "property": "plasma frequency and Fermi velocity", "method": {"name": "r²SCAN", "program": "The DFT code and BoltzTraP2 26.3.1", "known_error": "In our tests on 28 metals, its plasma frequencies missed the measured ones by 13% in the median and were mostly too high, most of all in the magnets Fe and FeSn, at 1.7 and 2.6 times the measured."}, "notes": ["BoltzTraP2 interpolated the bands from 1458 irreducible k-points. The sums over the Fermi surface are at 300 K, without spin–orbit coupling. The plasma frequency is Drude's, unscreened. All electrons are taken to have one mean free path λ, which isn't calculated. Correlations that make electrons heavier are left out."], "caution": "Some of these results are doubtful; see the notes after them.", "structure": {"cell": {"a": 6.467, "b": 3.9, "c": 11.069, "beta": 90.04}, "sites": [["Zr", "2e", 0.0133, 0.25, 0.2997], ["Zr", "2e", 0.5148, 0.25, 0.3733], ["Zr", "2e", 0.6642, 0.25, 0.0742], ["Ni", "2e", 0.0041, 0.25, 0.9105], ["Ni", "2e", 0.1441, 0.25, 0.542], ["Ni", "2e", 0.6493, 0.25, 0.7935], ["Ge", "2e", 0.2324, 0.25, 0.0918], ["Ge", "2e", 0.2747, 0.25, 0.7527], ["Ge", "2e", 0.7686, 0.25, 0.5746]], "relaxed_in": "r²SCAN", "starting_structure": "a calculated one from the Alexandria database"}, "values": {"plasma_frequency_eV": 1.44, "rms_fermi_velocity_1e5_m_per_s": 2.09, "resistivity_times_mean_free_path_1e-16_ohm_m2": 53.1, "lowest_plasma_frequency_eV": 1.03, "highest_plasma_frequency_eV": 1.94, "resistivity_times_mean_free_path_along_best_axis_1e-16_ohm_m2": 31.9, "resistivity_times_mean_free_path_along_worst_axis_1e-16_ohm_m2": 87.3}, "ground_state": {"method": "r²SCAN", "program": "dft", "energy_above_hull_meV_per_atom": 42, "magnetic_order": "none"}, "notes_on_the_results": {"notes": ["The plasma frequency is 1.94 eV along b, 1.16 along c and 1.03 along a, with a root mean square of 1.44. On their own k-mesh, these sums have 0.28 states per eV and atom at the Fermi level.", "The resistivity times λ is 31.9 × 10⁻¹⁶ Ω m² along b, 73.2 at 3° from c and 87.3 at 3° from the normal to the bc plane, with a harmonic mean of 53.1.", "In this method it has few carriers, whose number rests on a slight overlap of the bands, so these figures are only rough.", "The remaining notes are on the crystal's structure and ground state.", "The crystal lies 42 meV per atom above another structure of this formula, one built by analogy with a form of ZrNiSn, in space group F-43m.", "Another structure of this formula, one from the Materials Project in space group Pnma, lies 9 meV per atom below the crystal."]}, "run_times": {"this_property": ["r²SCAN single point with band energies, 8 runs (18 atoms, 160 k-points): from 25 s (bands at 320 k-points) to 71 s (bands at 729 k-points) on 16 vCPUs, summing to 7.4 min.", "BoltzTraP2, band interpolation and Boltzmann transport, 4 runs (18 atoms, 8 bands): from 4 s (77 irreducible k-points) to 12 s (1,458 irreducible k-points) on 4 vCPUs (AMD EPYC), summing to 24 s.", "Together these used 2.0 vCPU-hours."]}}